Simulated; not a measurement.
{"formula": "CdReO4Cl", "space_group": "C2/m", "property": "relaxed structure and formation energy", "method": {"name": "r²SCAN", "program": "our DFT code", "known_error": "On oxides and halides in our tests, it missed measured formation enthalpies by 0.07 eV per atom and volumes by 1% on average. Its competing phases and elements may have used any of our builds. Put on one zero, their energies agreed within 0.13 meV per atom in nine of ten, but about one magnetic run in fifty ended in another state."}, "notes": ["The values with spin–orbit coupling rest on a further run, with no atom moved. All the others leave it out. In our tests on six compounds, our DFT code and VASP differed by 0.01 eV per atom on average in the coupling's effect on the formation energy.", "The hull is built from a list of measured and predicted phases of these elements, in the same method. Most of those were relaxed by a learned potential and then loosely by DFT, which in a few left the potential's cell as it was.", "In our tests the cohesive energies of 22 transition metals missed by 0.4 eV per atom on average, and a compound carries its elements' errors in proportion.", "A label such as O1 counts that element's sites, in the structure's order.", "The formation energy is relative to hcp Cd, hcp Re, O₂ molecules and Cl₂ molecules.", "Our list of phases has no other structure of this formula, so none was compared.", "The gap in r²SCAN is typically 20 to 30% too narrow, by our tests."], "structure": {"cell": {"a": 9.2, "b": 7.347, "c": 9.823, "beta": 119.72}, "sites": [["Cd", "4i", 0.1584, 0, 0.1992], ["Re", "4i", 0.3564, 0, 0.6578], ["O", "4i", 0.2079, 0, 0.4606], ["O", "4i", 0.4468, 0, 0.3236], ["O", "8j", 0.17, 0.3088, 0.2549], ["Cl", "4i", 0.157, 0, 0.9406]], "relaxed_in": "r²SCAN", "before_relaxation": {"source": "a calculated one from the Alexandria database", "space_group": "C2/m", "cell": {"a": 9.698, "b": 7.526, "c": 9.763, "beta": 119.37}, "sites": [["Cd", "4i", 0.1625, 0, 0.1962], ["Re", "4i", 0.3669, 0, 0.6672], ["O", "4i", 0.2303, 0, 0.4651], ["O", "4i", 0.4406, 0, 0.306], ["O", "8j", 0.1634, 0.3108, 0.2468], ["Cl", "4i", 0.1385, 0, 0.9257]]}}, "values": {"formation_energy_eV_per_atom": -1.629, "energy_above_hull_meV_per_atom": 11, "cohesive_energy_eV_per_atom": 4.67, "band_gap_eV": 3.44, "gap_is_direct": false, "least_direct_gap_eV": 3.48, "density_g_per_cm3": 4.59, "volume_Å3_per_atom": 20.59, "magnetic_order": "none", "formation_energy_with_spin_orbit_eV_per_atom": -1.618, "band_gap_with_spin_orbit_eV": 3.41, "least_direct_gap_with_spin_orbit_eV": 3.44, "dimensions_of_bonding": 3, "is_polar": false, "nearest_neighbours_Å": {"Re–O": 1.72, "Cd–O": 2.31, "Cd–Cl": 2.52}, "neighbours": {"Cd": "4 O (1 at 2.31, 2 at 2.32 and 1 at 2.38 Å) and 2 Cl at 2.52 and 2.53 Å [CdO₄Cl₂ octahedron, angles 77 to 102°]", "Re": "4 O (2 at 1.72 and 2 at 1.73 Å) [ReO₄ tetrahedron]", "O1": "1 Re at 1.73 Å and 1 Cd at 2.38 Å (Re–O–Cd 146°)", "O2": "1 Re at 1.73 Å and 1 Cd at 2.31 Å (Re–O–Cd 158°)", "O3": "1 Re at 1.72 Å and 1 Cd at 2.32 Å (Re–O–Cd 156°)", "Cl": "2 Cd at 2.52 and 2.53 Å (89° apart)"}, "shortest_distances_of_other_pairs_Å": {"Cd–Cd": 3.53, "Cd–Re": 3.93}, "lowest_mixture_of_other_formulas": [{"formula": "CdRe2O8", "space_group": "P-3m1", "share_of_atoms": 0.786, "formation_energy_eV_per_atom": -1.712, "structure_is_by_analogy": true}, {"formula": "CdCl2", "space_group": "R-3m", "share_of_atoms": 0.214, "formation_energy_eV_per_atom": -1.378, "structure_is_from": "the Materials Project"}], "energy_above_that_mixture_meV_per_atom": 11}, "notes_on_the_results": {"notes": ["DFT reaches this structure both by itself and after a learned potential has taken the relaxation's first steps. No distortion of lower symmetry was looked for, except any that an order of spins or orbitals brings, so the crystal may be unstable against one.", "Through its 4 O and 2 Cl, Cd shares an edge with 1 Cd, and corners with 4 Re. Through its 4 O, Re shares corners with 4 Cd.", "No moments survive from a start with parallel spins.", "The band gap is indirect, from the zone-boundary point k = (1, 0, −0.5) to a point near k = (0.51, 0, 0.04). The least direct gap lies at a point near k = (0.79, 0, −0.17). Here k is in the reciprocal axes of the conventional cell."]}, "run_times": {"relaxation_and_ground_state": ["The learned potential PET-MAD, first guess at the structure, which DFT may not use (14 atoms): 15 s on 4 vCPUs (Intel Xeon).", "Our DFT code, r²SCAN single point, 3 runs (14 atoms): from 5 s (30 k-points) to 21 s (45 k-points, spin-polarised) on 4 vCPUs, summing to 37 s.", "Our DFT code, r²SCAN single point (14 atoms, 144 k-points): 12 s on 16 vCPUs (Intel Xeon).", "Our DFT code, r²SCAN relaxation (14 atoms, 45 k-points, 8 steps): 19 s on 16 vCPUs (Intel Xeon).", "Our DFT code, r²SCAN relaxation (14 atoms, 24 k-points, 6 steps): 11 s on 4 vCPUs (AMD EPYC).", "Our DFT code, r²SCAN single point with band energies (14 atoms, 36 k-points, bands at 77 k-points): 11 s on 16 vCPUs (Intel Xeon).", "Our DFT code, r²SCAN single point with band energies, 2 runs (14 atoms, 36 k-points): 9 s (bands at 33 k-points) and 10 s (bands at 30 k-points) on 4 vCPUs (AMD EPYC).", "Our DFT code, r²SCAN+SOC single point with band energies (14 atoms, 30 k-points, bands at 14 k-points): 15 s on 16 vCPUs (Intel Xeon).", "Together these used 21 vCPU-minutes."]}}